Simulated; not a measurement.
{"formula": "Rb2BaMgF6", "space_group": "P2_1/c", "property": "effective masses", "method": {"name": "r²SCAN without spin–orbit coupling or phonons, as the bare bands' conductivity masses, averaged over each edge's carriers at 300 K", "program": "The DFT code and BoltzTraP2 26.3.1", "known_error": "We have no test on bands as narrow as its holes', whose masses depend strongly on the functional, and whose real carriers often hop as small polarons, while in our tests the electrons' masses of 12 semiconductors were 8% off HSE06's."}, "notes": ["A carrier's mass is the harmonic mean over directions.", "The distance to the next band is the least at one k-point, among the states within 0.1 eV of the edge.", "A density-of-states mass gives the effective density of states at 300 K, and can lie under the conductivity mass where a band isn't parabolic.", "Values are capped at 50 mₑ. A heavier mass is only rough, and the interpolation's noise can make it far too light.", "Coordinates of k are in the reciprocal axes of the conventional cell.", "The remaining notes are on the crystal's structure and ground state.", "The gap of a halide in r²SCAN is typically 25 to 35% too narrow, by our tests."], "structure": {"cell": {"a": 6.355, "b": 6.309, "c": 10.902, "beta": 124.86}, "sites": [["Rb", "4e", 0.2594, 0.0233, 0.7529], ["Ba", "2a", 0, 0, 0], ["Mg", "2d", 0.5, 0, 0.5], ["F", "4e", 0.218, 0.0122, 0.2811], ["F", "4e", 0.2888, 0.6949, 0.0336], ["F", "4e", 0.3447, 0.2501, 0.0348]], "relaxed_in": "r²SCAN", "starting_structure": "a calculated one from the Alexandria database"}, "values": {"electron_mass_mₑ": 0.5, "electron_masses_by_direction_mₑ": {"at 13° from a": 0.51, "across that direction": 0.49}, "electron_density_of_states_mass_mₑ": 0.49, "effective_density_of_conduction_states_at_300_K_per_cm3": 8.7e+18, "conduction_bottom_at": "Γ", "distance_to_the_next_conduction_band_eV": 1.31, "hole_mass_mₑ": 44, "hole_masses_by_direction_mₑ": {"at 14° from a": 37, "at 14° from the normal to the ab plane": 45, "along b": "over 50"}, "hole_density_of_states_mass_mₑ": 37, "effective_density_of_valence_states_at_300_K_per_cm3": 5.7e+21, "valence_top_at": "near k = (0.5, 0.2, 0)", "distance_to_the_next_valence_band_eV": 0.0}, "ground_state": {"method": "r²SCAN", "program": "dft", "energy_above_hull_meV_per_atom": 70, "magnetic_order": "none"}, "notes_on_the_results": {"notes": ["Holes, whose edge lies at a point near k = (0.5, 0.2, 0): 36.8 mₑ at 14° from a, 45.2 at 14° from the normal to the ab plane and 55 along b, with a harmonic mean of 44.4. Their density-of-states mass, with all bands and valleys, is 37.4 mₑ. At the edge's own wavevector, the next band lies 0.01 eV lower. Among the states within 0.1 eV of the edge, that vertical distance falls to zero."]}, "run_times": {"this_property": ["r²SCAN single point with band energies, 5 runs (20 atoms, 24 k-points): from 7 s (bands at 48 k-points) to 37 s (bands at 320 k-points) on 16 vCPUs, summing to 1.8 min.", "BoltzTraP2, band interpolation and Boltzmann transport (20 atoms, 18 bands, 456 irreducible k-points): 7 s on 4 vCPUs (Intel Xeon).", "Together these used 30 vCPU-minutes."]}}